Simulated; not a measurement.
{"formula": "Al2VO(BO3)2", "space_group": "R32", "property": "dielectric response", "method": {"name": "r²SCAN+U (U = 1 eV on V) finite displacements for the vibrations and the Born charges, by forces and Berry phases, and HSE06 perturbation theory for the electronic permittivity, at 0 K, in its magnetic order and averaged over that order's domains", "program": "dft", "known_error": "In our tests of this method on magnetic insulators in which HSE06 gave a value, most of them with a U, the electronic permittivity was typically 5% from the measured one (12 crystals, whose mean errors reached 10%), and the static one typically 7% (15, many measured at room temperature, whose mean errors reached 21%)."}, "notes": ["Perturbation theory here doesn't take r²SCAN with spin, so the electronic permittivity is HSE06's, on the same structure.", "The indices and the reflectance, at normal incidence, hold well below the gap and above the vibrations, and the polarisability is by Clausius and Mossotti's relation. A single permittivity is a mean over directions, and the single index and the reflectance follow from the mean electronic permittivity. The principal indices are listed lowest first, and the birefringence is their spread.", "Tensors have x along a and y in the plane of a and b, and a Born tensor is that of the atom at its site's listed position, with a row for each direction of the field. An element's sites are numbered in the structure's order.", "The listed frequencies are harmonic, at Γ and transverse, with each degenerate set given once. Stability away from Γ wasn't calculated.", "The static permittivity is for a cell that keeps its shape, so it leaves out any part from a piezoelectric strain.", "The remaining notes are on the crystal's structure and ground state.", "In our tests on oxides, the gap in r²SCAN with a U missed measured ones by 0.5 eV on average, and was about as often too wide as too narrow.", "r²SCAN+U can choose the wrong magnetic order, or give one to a crystal that really has none."], "values": {"static_permittivity": 5.02, "electronic_permittivity": 2.57, "ionic_permittivity": 2.45, "refractive_index": 1.6, "principal_refractive_indices": [1.531, 1.636, 1.636], "birefringence": 0.105, "reflectance_below_the_gap": 0.054, "electronic_polarisability_Å3_per_formula_unit": 11.8, "static_permittivity_tensor": [[5.5, 0, 0], [0, 5.5, 0], [0, 0, 4.06]], "electronic_permittivity_tensor": [[2.68, 0, 0], [0, 2.68, 0], [0, 0, 2.34]], "born_charges_e": [{"site": "Al", "mean": 2.77, "tensor": [[2.67, -0.11, 0], [0.11, 2.67, 0], [0, 0, 2.95]]}, {"site": "V", "mean": 2.06, "tensor": [[2.09, 0, 0], [0, 2.09, 0], [0, 0, 2.01]]}, {"site": "B", "mean": 2.1, "tensor": [[2.83, -0.05, 0], [0.05, 2.83, 0], [0, 0, 0.64]]}, {"site": "O1", "mean": -1.74, "tensor": [[-1.22, 0, 0], [0, -1.22, 0], [0, 0, -2.8]]}, {"site": "O2", "mean": -1.68, "tensor": [[-1.88, 0.37, 0.25], [0.41, -2.08, 0.24], [0.28, 0.11, -1.07]]}], "infrared_active_frequencies_cm-1": [74, 158, 237, 253, 277, 306, 321, 493, 508, 511, 717, 731, 734, 986, 1106, 1285, 1296], "permittivity_that_each_adds": [0.0, 0.11, 0.36, 0.16, 0.2, 0.15, 0.09, 0.07, 0.27, 0.37, 0.1, 0.0, 0.13, 0.0, 0.08, 0.32, 0.02], "other_optical_frequencies_cm-1": [287, 447, 639, 785, 990], "highest_polar_longitudinal_frequency_cm-1": 1415}, "structure": {"cell": {"a": 4.676, "c": 22.91}, "sites": [["Al", "6c", 0, 0, 0.4269], ["V", "3a", 0, 0, 0], ["B", "6c", 0, 0, 0.2704], ["O", "3b", 0, 0, 0.5], ["O", "18f", 0.0063, 0.7102, 0.2713]], "relaxed_in": "r²SCAN+U (U = 1 eV on V)", "starting_structure": "a calculated one from the Open Quantum Materials Database"}, "ground_state": {"method": "r²SCAN+U", "program": "dft", "energy_above_hull_meV_per_atom": 89, "magnetic_order": "antiferromagnetic"}, "notes_on_the_results": {"notes": ["Of the 2.45 that the ions add to the mean permittivity, 0.37 comes from the vibration at 511 cm⁻¹ (kinetic energy 49% Al and 44% O), 0.36 from that at 237 cm⁻¹ (70% V and 22% O) and 0.32 from that at 1285 cm⁻¹ (73% B and 27% O). The lowest vibration that adds 0.1 or more is at 158 cm⁻¹ (79% O and 13% Al), and adds 0.11. The polar vibrations' mean frequency, weighted by what each adds and taken over inverse squares, is 333 cm⁻¹.", "The lowest optical vibration's kinetic energy is 78% O and 13% Al, and the highest one's 74% B and 26% O.", "For comparison, the crystal was relaxed again and calculated wholly in PBEsol, with a U of 2.4 eV on V. Its volume there is 0.2% smaller. Its gap on the k-mesh is then 2.50 eV. That gives a mean electronic permittivity of 2.82 and a static one of 5.31, with the lowest vibration at 76 cm⁻¹. That relaxation, and any run in PBEsol with phonons or Berry phases, count in this record's times, but not in its values."]}, "run_times": {"this_property": ["r²SCAN+U finite-difference Γ-point phonons with their ground state (24 atoms, 60 k-points, spin-polarised): 13 min on 16 vCPUs (Intel Xeon).", "r²SCAN+U single point with Berry-phase polarisation, 37 runs (24 atoms, 144 k-points, spin-polarised): 26 to 97 s each on 16 vCPUs, summing to 33 min.", "HSE06 single point (24 atoms, 16 k-points, spin-polarised): 26 s on 16 vCPUs (Intel Xeon).", "HSE06 DFPT permittivity and Born charges with their ground state (24 atoms, 16 k-points, further k-points of its own for the field's response, spin-polarised): 5.1 min on 32 vCPUs (Intel Xeon).", "PBEsol+U single point (24 atoms, 36 k-points, spin-polarised): 24 s on 4 vCPUs (Intel Xeon).", "PBEsol+U single point (24 atoms, 128 k-points, spin-polarised): 33 s on 16 vCPUs (Intel Xeon).", "PBEsol+U relaxation (24 atoms, 36 k-points, spin-polarised, 6 steps): 13 s on 16 vCPUs (AMD EPYC).", "PBEsol+U single point with band energies, 2 runs (24 atoms, 128 k-points, spin-polarised): 14 s (bands at 21 k-points) and 37 s (bands at 85 k-points) on 16 vCPUs.", "PBEsol+U DFPT Γ-point phonons, permittivity and Born charges with their ground state (24 atoms, 60 k-points, further k-points of its own for the field's response, spin-polarised): 1.9 min on 16 vCPUs (Intel Xeon).", "Together these used 16 vCPU-hours."]}}